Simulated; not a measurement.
{"formula": "AgZnAsS3", "space_group": "Cc", "property": "Bader charges", "method": {"name": "r²SCAN, with Bader's analysis of the density", "program": "our DFT code", "known_error": "In our tests on over 100 crystals, our DFT code's and VASP's mean charges of an element differed by 0.01 e in the median, and by about 0.3 e at most, in perchlorates, where our DFT code's match a calculation with all the electrons."}, "notes": ["Sites are numbered by element in the order of the structure's list, and are given only where an element's atoms differ by 0.05 e or more.", "A Bader charge is not an oxidation state: in a salt it's usually smaller, and in an alloy it also counts how the atoms share the space.", "Our own script averages the atoms' charges, and gives any maximum of the density on a bond between two like atoms of a non-metal or metalloid to those atoms.", "The remaining notes are on the crystal's structure and ground state.", "r²SCAN puts Cu's and Ag's filled d levels too high, so such a compound's gap is typically 0.6 to 1.1 eV too narrow, and can close."], "values": {"mean_charges_e": {"Ag": 0.45, "Zn": 0.96, "As": 0.9, "S": -0.77}, "charges_of_unlike_sites_e": {"S1": -0.74, "S2": -0.81, "S3": -0.75}, "mean_basin_volumes_Å3": {"Ag": 21.1, "Zn": 13.3, "As": 18.2, "S": 24.4}}, "structure": {"cell": {"a": 6.578, "b": 11.089, "c": 7.619, "beta": 115.04}, "sites": [["Ag", "4a", 0, 0.0425, 0], ["Zn", "4a", 0.0293, 0.2865, 0.5298], ["As", "4a", 0.4974, 0.1364, 0.5012], ["S", "4a", 0.379, 0.3708, 0.1547], ["S", "4a", 0.423, 0.2706, 0.7038], ["S", "4a", 0.4261, 0.0338, 0.1248]], "relaxed_in": "r²SCAN", "starting_structure": "a calculated one from the Alexandria database"}, "ground_state": {"method": "r²SCAN", "program": "our DFT code", "energy_above_hull_meV_per_atom": 35, "magnetic_order": "none"}, "run_times": {"this_property": ["Our DFT code, r²SCAN single point with Bader charges (12 atoms, 180 k-points): 41 s on 4 vCPUs (AMD EPYC)."]}}